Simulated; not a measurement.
{"title": "First ligand exchange, on β-Si₃N₄(0001) with 6.0 NH₂ and 6.0 NH per nm²: SiMe₃(OMe) binds at N–H and loses OMe as MeOH", "sort": "first ligand exchange", "process": "Steps of this sort occur in an inhibitor's adsorption for area-selective deposition. These molecules and this surface are one of many combinations that were calculated for comparison, and need not be a working process.", "equation": "N–H* + SiMe₃(OMe) → N–SiMe₃* + MeOH", "notation": "A star marks what is bound to the surface. Me is methyl and OMe is methoxo.", "surface": "β-Si₃N₄(0001) with 6.0 NH₂ and 6.0 NH per nm²", "molecules": ["SiMe₃(OMe), methoxytrimethylsilane", "MeOH, methanol"], "series": [{"series": "on several surfaces: SiMe₃(OMe) binds at X–H and loses OMe as MeOH", "what_changes": "the surface", "here": "β-Si₃N₄(0001) with 6.0 NH₂ and 6.0 NH per nm²"}, {"series": "on β-Si₃N₄(0001) with 6.0 NH₂ and 6.0 NH per nm²: SiMe₃L binds at N–H and loses L as HL", "what_changes": "the ligand L", "here": "OMe"}, {"series": "on β-Si₃N₄(0001) with 6.0 NH₂ and 6.0 NH per nm²: a precursor of Si binds at N–H and loses OMe as MeOH", "what_changes": "the rest of the precursor", "here": "SiMe₃(OMe)"}], "method": {"slab": "The slab was cut from the bulk crystal, with five atomic planes. Its lowest layers are held at the bulk's places, and their cut bonds are capped with H. Its top was annealed with the learned potential PET-MAD-S 1.6, and r²SCAN+rVV10 then chose among several forms. The cell has r²SCAN+rVV10's own lattice constants. The crystal's own narrow channels run straight through the slab, to its held back. For this record DFT relaxed all but the 60 held atoms of the slab's 159 (Si₄₅N₆₉H₄₅), in a periodic cell of 13.16 by 13.16 Å at 120° (1.50 nm²) that is 27.5 Å high.", "dft": "Plane-wave PAW DFT in our DFT code, with a cutoff of 540 eV (around which the plane waves fade out), the Γ point alone, Gaussian smearing of 0.01 eV and a dipole correction. Each gas is one molecule in a box, at the same cutoff. Structures were converged on r²SCAN+rVV10's own forces, to 0.03 eV/Å unless a doubt says otherwise, by our optimiser, in which a learned potential only chooses the next point. Each energy is then a single point with a search for lower electronic states, magnetic ones included. The values in HSE06-D3(BJ), rev-vdW-DF2, RPBE and ωB97M-V are such single points on r²SCAN+rVV10's structures, and not those methods' own minima or saddles. RPBE has no dispersion term, so can put a state that dispersion binds, as it does a large adsorbed molecule, far too high.", "search": "Paths were searched with the potential PET-MAD (PET-MAD-S 1.6, learned from r²SCAN without spin), with D3(BJ) added. From 4 choices of reacting atoms it relaxed 224 poses with the bonds half made, tried to climb from 32 of them to saddles, and drove the bonds from 20 other starts, and found 28 paths, repeats included. The choices were of these sorts: at an NH₂ bonded to one Si, with that group's own hydrogen; at an NH bonded to two Si, with that group's own hydrogen; at an NH₂ bonded to one Si, whose proton is passed on by an NH bonded to two Si; at an NH bonded to two Si, whose proton is passed on by an NH₂ bonded to one Si. A second learned potential made 190 further searches for saddles and relaxed 200 poses of the adsorbed gas. The path that is given began as the second potential's proposal. 5 of the lowest paths were then tried in DFT. The record gives one that runs downhill from the gas if there is one, and otherwise the lowest, preferring those without side reactions. Each saddle has a negative curvature in DFT, and was followed down on both sides. A lower path, or another reaction altogether, may exist. Any barrier between the gas and the path's start wasn't searched for in DFT.", "clusters": "A value “on a cluster” is the slab's in ωB97M-V, plus the named method's less ωB97M-V's on C4H17NOSi2, which is cut from each structure around the reacting atoms, with H on its 3 cut bonds. A gas is its own cluster. Those runs are our DFT code's, all-electron and scalar-relativistic, with the functionals in x2c-TZVPPall with added diffuse functions, and with no counterpoise correction. CCSD(T) is on restricted Hartree–Fock orbitals, with a frozen core and frozen natural orbitals, in x2c-TZVPPall, and MP2 adds the step to x2c-QZVPPall with diffuse functions, without extrapolating. Whatever the cluster leaves out, such as most of a molecule's binding by dispersion, stays the hybrid's. As a test of the cut, the change from r²SCAN+rVV10 to ωB97M-V in the barrier differs by 0.01 eV between cluster and slab, or 0% of that value.", "zero_point_terms": "They are harmonic, from the vibrations of 10 atoms at and around the reacting bonds, with all the others held. Each is for r²SCAN+rVV10's own states, and needn't suit a method whose value is between others. None is given for a value whose free molecule isn't wholly among those atoms.", "warnings": "The optimiser's points go through the program's interface for dynamics, which can warn of a trajectory's energy whenever the search jumps to an unrelated structure. A real change of electronic state at a given structure shows against its single point, and is then listed as a doubt."}, "known_errors": ["This sort of step missed our check against measurements. Against 4 measured apparent activation energies, of silanes with silica's OH and of water with Al–CH₃, with zero-point terms added, r²SCAN+rVV10 was off by 0.27 eV on average (31% of their mean size), and too low in 2. On the same structures the error was 0.26 eV (30%) in HSE06-D3(BJ), 0.28 eV (33%) in rev-vdW-DF2, 0.48 eV (56%) in RPBE. Of 5 differences over 0.3 eV between those cases, r²SCAN+rVV10 had the right sign in 3, and was off by 0.45 eV (55%) on average. One reference was measured in supercritical CO₂, and one is our slope through two measured rates. No barrier of a metal precursor, or on a nitride, was checked. As a rough test of energies, one molecule's ligand exchanges in r²SCAN+rVV10 released this share of a whole cycle's measured heat, which includes the film's condensation: 72% for Al₂O₃.", "In 97 random steps of this kind, searched with one potential, a second search with twice the tries found a path more than 0.1 eV lower, or one with no barrier, in 16, where barriers averaged 0.9 eV. Three slower ones hadn't ended, and neither search can find a mechanism that wasn't among its routes.", "On our structures, mostly of non-metals, VASP's single points repeated 133 of r²SCAN+rVV10's barriers to 0.008 eV on average (1% of their mean size), and 159 reaction energies to 0.012 eV (1%). A finer k-mesh moved such values by under 0.01 eV on average (under 1%), and by 0.17 eV at most.", "Energies are electronic ones, extrapolated to no smearing, with no zero-point, thermal or entropy terms and no spin–orbit coupling. They hold for this slab and coverage, and the slab's size wasn't varied for this case."], "reacting_bonds": {"site_and_mechanism": "at an NH₂ bonded to one Si, with that group's own hydrogen", "bonds_to_form": ["H137–O174", "Si160–N134"], "bonds_to_break": ["N134–H137", "Si160–O174"]}, "outcome": "One saddle was found on the path.", "values": [{"quantity": "barrier", "definition": "The energy of the saddle less that of the adsorbed complex. The path itself starts 0.08 eV above the latter, and no barrier between those two was calculated.", "eV": {"r²SCAN+rVV10": 1.41, "CCSD(T) on a cluster": 1.54, "HSE06-D3(BJ)": 1.38, "rev-vdW-DF2": 1.37, "RPBE": 2.01, "ωB97M-V": 1.47}, "agreement": "The slab's 4 methods with dispersion span 0.10 eV, or 7% of r²SCAN+rVV10's value.", "zero_point_term_to_add_eV": {"r²SCAN+rVV10": -0.02}}, {"quantity": "saddle's energy from the gas", "definition": "The energy of the saddle less that of the reactants apart. It's negative where the saddle lies below the gas's level.", "eV": {"r²SCAN+rVV10": 0.92, "CCSD(T) on a cluster": 1.02, "HSE06-D3(BJ)": 0.84, "rev-vdW-DF2": 0.93, "RPBE": 2.22, "ωB97M-V": 0.96}, "agreement": "The slab's 4 methods with dispersion agree on the sign, and span 0.12 eV, or 13% of r²SCAN+rVV10's value. RPBE, without dispersion, has the same sign as r²SCAN+rVV10."}, {"quantity": "reverse barrier", "definition": "The energy of the saddle less that of the path's end.", "eV": {"r²SCAN+rVV10": 0.97, "CCSD(T) on a cluster": 1.13, "HSE06-D3(BJ)": 1.06, "rev-vdW-DF2": 0.9, "RPBE": 1.18, "ωB97M-V": 1.06}, "agreement": "The slab's 4 methods with dispersion span 0.16 eV, or 16% of r²SCAN+rVV10's value.", "zero_point_term_to_add_eV": {"r²SCAN+rVV10": -0.02}}, {"quantity": "largest rise", "definition": "Each method's own largest rise from one state to a later one, between the reactants and the products, among the states that it calculated. In r²SCAN+rVV10 it's from the adsorbed complex to the saddle.", "eV": {"r²SCAN+rVV10": 1.41, "CCSD(T) on a cluster": 1.54, "HSE06-D3(BJ)": 1.38, "rev-vdW-DF2": 1.37, "RPBE": 2.22, "ωB97M-V": 1.47}, "agreement": "The slab's 4 methods with dispersion span 0.10 eV, or 7% of r²SCAN+rVV10's value.", "zero_point_term_to_add_eV": {"r²SCAN+rVV10": -0.02}}, {"quantity": "adsorption energy", "definition": "The energy of the adsorbed complex less that of the reactants apart. It's negative where the gas binds, before it reacts. Only places near the reacting sites were searched.", "eV": {"r²SCAN+rVV10": -0.49, "CCSD(T) on a cluster": -0.52, "HSE06-D3(BJ)": -0.54, "rev-vdW-DF2": -0.43, "RPBE": 0.22, "ωB97M-V": -0.51}, "agreement": "The slab's 4 methods with dispersion agree on the sign, and span 0.11 eV, or 22% of r²SCAN+rVV10's value. RPBE, without dispersion, has the opposite sign to r²SCAN+rVV10."}, {"quantity": "reaction energy", "definition": "The energy of the products apart less that of the reactants apart. It's negative where the step releases energy. The surface after was relaxed from this path's end, and may not be in its lowest form.", "eV": {"r²SCAN+rVV10": 0.2, "CCSD(T) on a cluster": 0.14, "HSE06-D3(BJ)": -0.01, "rev-vdW-DF2": 0.2, "RPBE": 0.71, "ωB97M-V": 0.15}, "agreement": "The slab's 4 methods with dispersion lie on both sides of zero, and span 0.21 eV, or 105% of r²SCAN+rVV10's value. RPBE, without dispersion, has the same sign as r²SCAN+rVV10."}, {"quantity": "reaction energy before anything leaves", "definition": "The energy of the path's end less that of the reactants apart.", "eV": {"r²SCAN+rVV10": -0.05, "CCSD(T) on a cluster": -0.12, "HSE06-D3(BJ)": -0.21, "rev-vdW-DF2": 0.03, "RPBE": 1.04, "ωB97M-V": -0.1}, "agreement": "The slab's 4 methods with dispersion lie on both sides of zero, and span 0.24 eV. RPBE, without dispersion, has the opposite sign to r²SCAN+rVV10."}, {"quantity": "desorption energy of what leaves", "definition": "The energy of the products apart less that of the path's end. It includes the surface's relaxation afterwards, and no barrier to it was searched for.", "eV": {"r²SCAN+rVV10": 0.25, "CCSD(T) on a cluster": 0.25, "HSE06-D3(BJ)": 0.2, "rev-vdW-DF2": 0.17, "RPBE": -0.33, "ωB97M-V": 0.25}, "agreement": "The slab's 4 methods with dispersion agree on the sign, and span 0.08 eV, or 32% of r²SCAN+rVV10's value. RPBE, without dispersion, has the opposite sign to r²SCAN+rVV10."}], "notes": ["A separate search over sites and conformers found no product of this equation alone that lies more than 0.05 eV below this path's.", "No rate is given, since the barrier or the vibrations that were calculated don't support one."], "states": {"about": "All of these are r²SCAN+rVV10's, unless a key names another method. An atom's number is its place in the cell, and a bonded neighbour is any atom within about 1.3 times the sum of the covalent radii, which at a saddle can be a mere contact. Energies count from the surface before the step, with any arriving gas far away. An imaginary wavenumber is from DFT's curvature along a direction that the optimiser's model gave, so its size is a lower limit. Stiff vibrations are the harmonic ones above 1300 cm⁻¹, of the atoms around the reacting bonds alone. A slab's gap and edges are those of the whole thin slab at its k-points, surface states and underside included, so they aren't the material's own. Where a molecule has no bound empty level, its LUMO is a state of its box. The dipole is the whole cell's, and is positive where its positive end is on top.", "in_order": [{"state": "the surface before the step", "is": "a minimum", "lengths_Å": {"N134–H137": 1.01}, "stiff_vibrations_per_cm": [1534, 3525, 3625], "bonded_neighbours_Å": {"N134": "H140 1.01, H137 1.01, Si86 1.73", "H137": "N134 1.01"}, "bader_charges_e": {"N134": -1.57, "H137": 0.36}, "gap_eV": {"r²SCAN+rVV10": 3.73, "HSE06-D3(BJ)": 4.21}, "band_edges_from_the_vacuum_eV": {"r²SCAN+rVV10": {"highest_filled": -4.25, "lowest_empty": -0.52}, "HSE06-D3(BJ)": {"highest_filled": -4.84, "lowest_empty": -0.63}}, "dipole_e_Å": 0.76}, {"state": "the arriving gas", "is": "a molecule of SiC₄H₁₂O", "lengths_Å": {"Si160–O174": 1.65}, "bonded_neighbours_Å": {"Si160": "O174 1.65, C161 1.86, C165 1.87, C169 1.87", "O174": "C173 1.41, Si160 1.65"}, "bader_charges_e": {"Si160": 3.05, "O174": -1.42}, "homo_lumo_gap_eV": {"r²SCAN+rVV10": 6.26, "HSE06-D3(BJ)": 6.7}}, {"state": "the adsorbed complex", "is": "a minimum off the path, the lowest that was found with the gas whole, which may lie at another site", "energy_eV": -0.49, "lengths_Å": {"Si160–O174": 1.67, "O174–H140": 2.25, "O174–H155": 2.34}, "stiff_vibrations_per_cm": [1539, 3497, 3592], "bonded_neighbours_Å": {"H140": "N134 1.01", "H155": "N152 1.01", "Si160": "O174 1.67, C169 1.86, C161 1.87, C165 1.87", "O174": "C173 1.42, Si160 1.67"}, "bader_charges_e": {"H140": 0.38, "H155": 0.4, "Si160": 3.04, "O174": -1.41, "sum over the atoms from the gas": -0.01}, "gap_eV": {"r²SCAN+rVV10": 3.56, "HSE06-D3(BJ)": 3.95}, "dipole_e_Å": 0.94}, {"state": "the path's start", "is": "a minimum", "energy_eV": -0.41, "lengths_Å": {"H137–O174": 4.36, "Si160–N134": 4.01, "N134–H137": 1.01, "Si160–O174": 1.66}}, {"state": "the saddle", "is": "a saddle", "energy_eV": 0.92, "lengths_Å": {"H137–O174": 1.83, "Si160–N134": 1.84, "N134–H137": 1.04, "Si160–O174": 2.55}, "angles_deg": {"N134–H137–O174": 121, "Si160–O174–H137": 57, "H137–N134–Si160": 95, "O174–Si160–N134": 68}, "imaginary_wavenumber_per_cm": 109, "stiff_vibrations_per_cm": [1529, 3030, 3169], "bonded_neighbours_Å": {"N134": "H137 1.04, H140 1.04, Si86 1.83, Si160 1.84", "H137": "N134 1.04", "Si160": "N134 1.84, C165 1.86, C169 1.87, C161 1.88", "O174": "C173 1.38"}, "bader_charges_e": {"N134": -1.78, "H137": 0.47, "Si160": 2.98, "O174": -1.25}, "gap_eV": {"r²SCAN+rVV10": 3.98, "HSE06-D3(BJ)": 4.55}, "dipole_e_Å": 0.26}, {"state": "the path's end", "is": "a minimum", "energy_eV": -0.05, "lengths_Å": {"H137–O174": 0.96, "Si160–N134": 1.72, "N134–H137": 4.07, "Si160–O174": 3.6}, "stiff_vibrations_per_cm": [1304, 1352, 3247, 3808], "bonded_neighbours_Å": {"N134": "H140 1.03, Si86 1.71, Si160 1.72", "H137": "O174 0.96", "Si160": "N134 1.72, C161 1.87, C169 1.88, C165 1.88", "O174": "H137 0.96, C173 1.43"}, "bader_charges_e": {"N134": -2.05, "H137": 0.57, "Si160": 3.02, "O174": -1.13}, "gap_eV": {"r²SCAN+rVV10": 3.75, "HSE06-D3(BJ)": 4.21}, "dipole_e_Å": 0.7}, {"state": "the surface after the step", "is": "a minimum", "lengths_Å": {"Si160–N134": 1.72}, "stiff_vibrations_per_cm": [3244], "bonded_neighbours_Å": {"N134": "H140 1.03, Si86 1.72, Si160 1.72", "Si160": "N134 1.72, C165 1.87, C161 1.87, C169 1.88"}, "bader_charges_e": {"N134": -2.06, "Si160": 3.03}, "gap_eV": {"r²SCAN+rVV10": 3.8, "HSE06-D3(BJ)": 4.29}, "band_edges_from_the_vacuum_eV": {"r²SCAN+rVV10": {"highest_filled": -4.43, "lowest_empty": -0.64}, "HSE06-D3(BJ)": {"highest_filled": -5.03, "lowest_empty": -0.74}}, "dipole_e_Å": 0.61}, {"state": "the leaving gas", "is": "a molecule of CH₄O", "lengths_Å": {"H137–O174": 0.96}, "stiff_vibrations_per_cm": [1361, 3830], "bonded_neighbours_Å": {"H137": "O174 0.96", "O174": "H137 0.96, C173 1.42"}, "bader_charges_e": {"H137": 0.56, "O174": -1.11}, "homo_lumo_gap_eV": {"r²SCAN+rVV10": 6.42, "HSE06-D3(BJ)": 7.07}}]}, "structures": {"about": "Positions in Å of the reacting groups and the atoms that hold them, with the vacuum along +z. The slab is periodic in its plane, so two bonded atoms may be printed a cell apart. The minima and saddles are r²SCAN+rVV10's.", "the path's start": "Si86 1.54 9.80 13.02; N134 2.11 8.95 14.41; H137 1.82 7.99 14.51; H140 2.10 9.45 15.28; Si160 0.18 10.12 17.71; C161 1.91 10.79 17.47; H162 2.09 11.64 18.13; H163 2.03 11.15 16.45; H164 2.68 10.04 17.67; C165 -0.47 10.55 19.41; H166 -1.49 10.19 19.55; H167 0.15 10.10 20.18; H168 -0.48 11.63 19.57; C169 0.08 8.28 17.46; H170 0.70 7.74 18.18; H171 0.41 7.99 16.46; H172 -0.95 7.92 17.58; C173 -2.11 11.15 16.65; O174 -0.72 10.89 16.55; H175 -2.68 10.25 16.87; H176 -2.45 11.54 15.69; H177 -2.31 11.90 17.43", "the saddle": "Si86 1.49 9.85 12.98; N134 1.62 8.83 14.49; H137 0.61 8.80 14.71; H140 1.88 7.87 14.16; Si160 2.15 9.16 16.22; C161 3.91 8.49 16.22; H162 4.21 8.30 17.26; H163 4.63 9.21 15.83; H164 4.04 7.55 15.67; C165 2.29 10.90 16.86; H166 1.57 11.06 17.67; H167 3.29 11.10 17.24; H168 2.03 11.63 16.08; C169 1.21 7.91 17.25; H170 1.54 7.96 18.29; H171 1.46 6.90 16.89; H172 0.13 8.04 17.21; C173 -0.96 10.53 16.78; O174 -0.17 10.10 15.73; H175 -0.80 9.95 17.71; H176 -2.04 10.46 16.56; H177 -0.77 11.59 17.05", "the path's end": "Si86 1.53 9.81 13.05; N134 1.98 8.88 14.42; H137 -0.27 10.97 17.09; H140 1.84 7.90 14.14; Si160 2.23 8.94 16.12; C161 3.81 8.03 16.55; H162 3.97 7.99 17.63; H163 4.69 8.51 16.10; H164 3.79 7.01 16.17; C165 2.37 10.70 16.77; H166 2.00 10.76 17.80; H167 3.42 11.00 16.81; H168 1.83 11.43 16.16; C169 0.85 8.02 16.99; H170 1.02 7.95 18.07; H171 0.79 7.00 16.61; H172 -0.12 8.49 16.83; C173 -2.05 11.56 16.49; O174 -0.87 10.76 16.37; H175 -2.65 11.24 17.35; H176 -2.62 11.42 15.58; H177 -1.81 12.62 16.59"}, "run_times": ["search for the step's paths with the learned potential PET-MAD and D3(BJ) (177 atoms): 12,946 s on 16 vCPUs (AMD EPYC).", "first guesses at the step's saddles with the learned potential PET-MAD and D3(BJ) (177 atoms): 1,153 s on 16 vCPUs (AMD EPYC).", "searches for saddles and their ends with a learned potential, and not DFT, 3 runs (177 atoms): 47 to 501 s each on one shared H100.", "turning groups about their bonds, with no energies: 4 s on 4 vCPUs (AMD EPYC).", "relaxations with a learned potential, and not DFT, 2 runs (171 to 177 atoms): 49 to 55 s each on one shared H100.", "checks of the proposed structures with the learned potential PET-MAD and D3(BJ), 2 runs (177 atoms): 66 to 1,283 s each on 8 vCPUs (AMD EPYC).", "r²SCAN+rVV10 relaxation in our DFT code, with the learned potential PET-MAD choosing the steps, 11 runs (159 to 177 atoms): 39 to 158 s each on 16 vCPUs (AMD EPYC).", "r²SCAN+rVV10 single point in our DFT code, with a search for lower electronic states, 14 runs (159 to 177 atoms): 52 to 121 s each on 16 vCPUs (AMD EPYC, Intel Xeon).", "r²SCAN+rVV10 relaxation of a molecule in our DFT code, with the learned potential PET-MAD choosing the steps, 3 runs (6 to 18 atoms): 22 to 40 s each on 8 vCPUs (AMD EPYC, Intel Xeon).", "r²SCAN+rVV10 single point of a molecule in our DFT code, with a search for lower electronic states, 3 runs (6 to 18 atoms): 34 to 50 s each on 8 vCPUs (AMD EPYC, Intel Xeon).", "r²SCAN+rVV10 search for saddles and their ends in our DFT code, with the learned potential PET-MAD choosing the steps (177 atoms): 1,522 s on 16 vCPUs (AMD EPYC).", "search for the lowest product with the learned potential PET-MAD and D3(BJ) (177 atoms): 2,002 s on 16 vCPUs (AMD EPYC).", "rev-vdW-DF2 single point of a molecule in our DFT code, with a search for lower electronic states, 2 runs (6 to 18 atoms): 21 to 39 s each on 8 vCPUs (AMD EPYC).", "RPBE single point of a molecule in our DFT code, with a search for lower electronic states, 2 runs (6 to 18 atoms): 12 to 22 s each on 8 vCPUs (AMD EPYC).", "HSE06-D3(BJ) single point of a molecule in our DFT code, with a search for lower electronic states, 2 runs (6 to 18 atoms): 25 to 59 s each on 8 vCPUs (AMD EPYC).", "ωB97M-V single point of a molecule in our DFT code, with a search for lower electronic states, 2 runs (6 to 18 atoms): 59 to 114 s each on 8 vCPUs (AMD EPYC).", "rev-vdW-DF2 single point in our DFT code, with a search for lower electronic states (159 atoms): 59 s on 16 vCPUs (AMD EPYC).", "RPBE single point in our DFT code, with a search for lower electronic states (159 atoms): 32 s on 16 vCPUs (AMD EPYC).", "HSE06-D3(BJ) single point in our DFT code, with a search for lower electronic states (159 atoms): 16 s on one H200.", "ωB97M-V single point in our DFT code, with a search for lower electronic states (159 atoms): 24 s on one H200.", "rev-vdW-DF2 single points on 4 structures in our DFT code, with a search for lower electronic states (177 atoms): 296 s on 16 vCPUs (AMD EPYC).", "RPBE single points on 4 structures in our DFT code, with a search for lower electronic states (177 atoms): 205 s on 16 vCPUs (AMD EPYC).", "HSE06-D3(BJ) single points on 4 structures in our DFT code, with a search for lower electronic states (177 atoms): 78 s on one H200.", "ωB97M-V single points on 4 structures in our DFT code, with a search for lower electronic states (177 atoms): 157 s on one H200.", "r²SCAN+rVV10 force constants by finite differences in our DFT code, 5 runs (159 to 177 atoms): 377 to 777 s each on 16 vCPUs (AMD EPYC, Intel Xeon).", "r²SCAN+rVV10 force constants by finite differences in our DFT code, 2 runs (6 to 18 atoms): 66 to 220 s each on 8 vCPUs (AMD EPYC).", "single points of a molecule or a capped cluster in HSE06-D3(BJ), ωB97M-V, r²SCAN+rVV10, in a triple-zeta basis, in our DFT code, 7 runs (6 to 25 atoms): 6 to 21 s each on 8 vCPUs (AMD EPYC, Intel Xeon).", "CCSD(T) of a molecule or a capped cluster in a triple-zeta basis, with MP2 in a quadruple-zeta one, in our DFT code, 2 runs (6 to 7 atoms): 9 to 10 s each on 8 vCPUs (AMD EPYC, Intel Xeon).", "CCSD(T) of a molecule or a capped cluster in a triple-zeta basis, with MP2 in a quadruple-zeta one, in our DFT code, 5 runs (18 to 25 atoms): 55 to 207 s each on 16 vCPUs (AMD EPYC)."]}